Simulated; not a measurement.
{"formula": "CrRhSbO6", "space_group": "P4_2nm", "property": "band gap", "method": {"name": "HSE06, without phonons or spin–orbit coupling", "program": "dft", "known_error": "In our tests on 44 magnetic insulators of 3d metals, HSE06 missed the measured gap, mostly an edge of absorption, by 0.7 eV on average, and was usually too wide."}, "notes": ["The least direct gap is taken within one spin.", "HSE06's band edges were sought on its k-mesh, at points where the ground state's bands lie at or near their edges, and where its own levels pointed to a narrower gap. So a place that symmetry doesn't fix is usually taken from those bands, and is only rough.", "Spin–orbit coupling, which is left out, may change this gap.", "An atomic sphere holds only a third to three quarters of a 4d or 5d ion's spin.", "Coordinates of k are in the reciprocal axes of the conventional cell.", "The remaining notes are on the crystal's structure and ground state.", "The magnetic orders were compared without spin–orbit coupling, which is strong on Rh, and can change which is lowest.", "r²SCAN+U can choose the wrong magnetic order, or give one to a crystal that really has none."], "caution": "Some of these results are doubtful; see the notes after them.", "values": {"band_gap_eV": 1.32, "gap_type": "indirect, but nearly direct", "valence_top_at": "near k = (0.5, 0.19, 0.5)", "conduction_bottom_at": "X", "least_direct_gap_eV": 1.35, "least_direct_gap_at": "near k = (0.5, 0.12, 0.5)", "band_gap_with_spin_orbit_eV": null, "sizes_of_the_largest_moments_within_atomic_spheres_μB": {"Cr": 2.39, "Rh": 0.51}}, "structure": {"cell": {"a": 4.557, "c": 9.227}, "sites": [["Cr", "2a", 0, 0, 0], ["Rh", "2a", 0, 0, 0.3339], ["Sb", "2a", 0, 0, 0.6668], ["O", "4c", 0.1927, 0.1927, 0.1641], ["O", "4c", 0.1962, 0.1962, 0.5011], ["O", "4c", 0.1945, 0.1945, 0.8354]], "relaxed_in": "r²SCAN+U (U = 1 eV on Cr)", "starting_structure": "a calculated one from the Alexandria database"}, "ground_state": {"method": "r²SCAN+U", "program": "dft", "energy_above_hull_meV_per_atom": 24, "band_gap_eV": 0.15, "band_gap_with_spin_orbit_eV": 0.16, "magnetic_order": "ferrimagnetic"}, "notes_on_the_results": {"notes": ["Both edges belong to the majority spin.", "HSE06 can hold up moments and open a false gap in a compound of a 4d or 5d metal that is really a metal, as many ruthenates and molybdates are.", "HSE06 with spin–orbit coupling isn't set up here for magnets. The change that the coupling makes in r²SCAN+U would leave a gap of 1.32 eV, but what it does to this partly filled shell there needn't hold in HSE06."]}, "run_times": {"this_property": ["HSE06 single point with band energies, 2 runs (18 atoms, 75 k-points, spin-polarised): 77 s (bands at 11 k-points) and 87 s (bands at 9 k-points) on 16 vCPUs (AMD EPYC)."]}}